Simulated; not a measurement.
{"formula": "SiC", "crystal": "4H-SiC", "space_group": "P6_3mc", "property": "how much a point defect lowers the lattice thermal conductivity", "of": {"defect": "As on C's site", "site": "2b (0.3333, 0.6667, 0.4381)", "charge": 1, "unpaired_electrons": 0, "guest's_distance_from_that_site_in_r²SCAN_Å": 0.01, "masses_amu": {"As": 74.9, "C": 12.0}, "1e20_per_cm3_as_percent_of_the_atoms": 0.1}, "series": ["Defects on C's site in 4H-SiC, at a charge of +1, as scatterers of heat", "As on C's site in 4H-SiC, at each charge, as a scatterer of heat", "As on C's site in different crystals, at a charge of +1, as a scatterer of heat"], "method": {"programs": "VASP 6.6.1 for the forces, phono3py 4.13 for three-phonon scattering and the Boltzmann equation, FourPhonon 1.3 for four-phonon scattering, and our own scripts for the sum over the three lowest branches, isotope scattering (by Tamura's formula), relaxations, force constants and T-matrix", "steps": ["The defect's spin and starting structure were taken from a separate search of ours in VASP, among several structures. By that search's energies in r²SCAN, set against HSE06's band edges, this is its stable charge for Fermi levels from 0 to 3.09 eV above the valence-band top, in a gap of 3.14 eV.", "It was relaxed in r²SCAN in supercells of 72 and 256 sites, and from r²SCAN's structure in HSE06 and in PBEsol in 72, each at that method's own lattice constants, in a uniform background charge. Since one k-point can distort a defect in the small supercell, r²SCAN relaxed it there with 3 symmetric ones, and the force that one alone then leaves was taken out of the other two methods' relaxations. Its distances and stretching constants are given for the large supercell in r²SCAN, and for the small one in the other two.", "In each of those, force constants were calculated for the guest and its first neighbours, and for any far-moved or spin-bearing atoms and their neighbours, by moves of ±0.02 Å, with symmetry used for equivalent atoms. In r²SCAN's small supercell that was done for the nearest 17 atoms, out to about the second neighbours, and every method takes the outer ones' part from there. HSE06 and PBEsol take the change from the small supercell to the large one from r²SCAN. Further out, to about 8 Å, the change in the force constants comes from the defect's strain and the pure crystal's third-order constants.", "Each phonon's rate of scattering is the T-matrix's, which holds to all orders for one defect in an endless crystal (after Mingo and others, 2010). It's averaged over the defect's orientations, multiplied by the concentration, and added to the phonon's other rates. A rate that is given for a frequency is a weighted mean over the phonons within about 12% of it, each scaled to it as the fourth power (or within about 20% and as the square, for the pure crystal's). So near a sharp resonance it can be far from the rate at that very frequency. Mass and bonds interfere, so their separate parts don't add up to the whole. A resonance here is a frequency at which one scattering channel's phase shift rises through an odd multiple of π/2, where that channel scatters as strongly as it can. It may be sharp or very broad, and is counted only if the shift goes on by at least 0.1π before it falls back. The shifts are found with the crystal's spectrum smoothed over about 0.2% of its highest frequency, so a resonance that needs a sharper feature of that spectrum, such as a flat band's edge, isn't counted. In 200 tests on coarser grids of frequencies and wavevectors, 96% gave the same result within 3%. In the others the lowest resonance moved by up to 60%, or was found on only one grid.", "The pure crystal was relaxed in each method, at 0 K and with no thermal expansion. HSE06's was relaxed in r²SCAN with the hybrid's change in the forces and stress added, as found in a supercell of 72 atoms.", "Its harmonic force constants come from moving each atom by ±0.02 Å, in r²SCAN in a supercell of 256 atoms. HSE06's and PBEsol's are those, plus the method's own difference from r²SCAN in 72 atoms. Each supercell has one k-point, away from Γ, and a cutoff of 420 eV. The dipoles' long-range part has VASP's Born charges in PBEsol, and the electronic permittivity in r²SCAN from our DFT code. It's multiplied by 1.02 in HSE06 and 0.92 in PBEsol, as fitted to their distant force constants.", "Its third- and fourth-order constants were fitted to the forces in small, randomly shaken supercells, in r²SCAN and in PBEsol. HSE06 has no fit of its own. It takes r²SCAN's, with the third order multiplied by 1.03, the ratio of the two methods' cubic forces in one shaken supercell.", "The conductivity is the lattice's alone, with three-phonon, four-phonon and natural isotope scattering, and is a mean over directions unless one is named. Relaxation times were summed over a mesh of 3,703 wavevectors, except in the three lowest branches, which our own script summed over 6,000 distinct ones that crowd towards Γ. There the three- and four-phonon rates are interpolated, with the three-phonon ones near Γ calculated on meshes two and four times as fine. For longer waves than were calculated, both are taken to fall as the square of the frequency. What the full solution of the Boltzmann equation adds to the relaxation times' result was taken from a mesh of 1,125 wavevectors, and the tunnelling between branches was added."], "known_error": "This method missed our pass mark against measurements at 300 K. For 11 impurities that give few free carriers, r²SCAN's added thermal resistivity is typically off by a factor of 1.6, either way, where the mark was 1.5. The worst three are off by 2.5 to 3, and the conductivity itself typically by 22%. Of 21 pairs of their samples that differ clearly, 15 are in the right order. A twelfth impurity gave no result. It's much worse for dopants that give free carriers. For five in Si, 3C-SiC and GaN, the measured added resistivity is typically four times r²SCAN's, and can be far more, probably because the carriers' own scattering is left out. So these values aren't those of a crystal with that many free carriers. The change in the force constants is cut off beyond the nearest atoms, in every method alike. Against r²SCAN's own forces for a frozen sound wave, on ten dopants, that put the bonds' part of the scattering off by about 10% in the middle of the acoustic band, and by a typical factor of 1.5 (2.7 at worst) at the lowest frequencies tested, either way. Against published calculations of 12 defects, r²SCAN's added resistivity is within 40% for nine. For three shallow dopants it's about two to four times smaller than theirs, which we haven't explained."}, "results": {"r²SCAN": {"mean_conductivity_at_300_K_without_free_carriers_W_per_m_K": {"pure": 412, "1e17 per cm³": 410, "1e18 per cm³": 395, "1e19 per cm³": 318, "1e20 per cm³": 174, "1e21 per cm³": 63.2}, "defects_per_cm3_that_lower_it_by": {"a tenth": 2.9e+18, "half": 6.1e+19}, "with_1e20_defects_per_cm3": {"fall_at_300_K_percent": 58, "added_thermal_resistivity_at_300_K_m_K_per_kW": 3.3, "conductivity_at_300_K_with_part_of_the_scattering_W_per_m_K": {"the change of mass alone": 185, "the change of the bonds alone": 311}, "other_conductivities_W_per_m_K": {"across c, at 300 K": {"pure": 438, "with_defects": 178}, "along c, at 300 K": {"pure": 360, "with_defects": 166}, "at 200 K": {"pure": 898, "with_defects": 285}, "at 400 K": {"pure": 260, "with_defects": 129}, "at 600 K": {"pure": 150, "with_defects": 88.6}, "with boundaries that limit free paths to 20 nm, at 300 K": {"pure": 32.1, "with_defects": 24.7}, "with boundaries that limit free paths to 100 nm, at 300 K": {"pure": 93.8, "with_defects": 51.7}, "with boundaries that limit free paths to 1000 nm, at 300 K": {"pure": 233, "with_defects": 89.4}}, "below_which_half_of_the_heat_is_carried_by_relaxation_times_at_300_K": {"frequency_THz": {"pure": 5.1}, "free_path_nm": {"pure": 700}}, "mean_scattering_rates_of_phonons_at_300_K_per_ns": {"2 THz": {"by_the_defects": 0.5, "by_their_mass_alone": 0.41, "by_their_bonds_alone": 0.04, "in_the_pure_crystal": 1.9}, "3 THz": {"by_the_defects": 3.6, "by_their_mass_alone": 2.6, "by_their_bonds_alone": 0.22, "in_the_pure_crystal": 6.6}, "4 THz": {"by_the_defects": 23, "by_their_mass_alone": 12, "by_their_bonds_alone": 0.76, "in_the_pure_crystal": 6.6}, "6 THz": {"by_the_defects": 330, "by_their_mass_alone": 200, "by_their_bonds_alone": 5.6, "in_the_pure_crystal": 22}, "8 THz": {"by_the_defects": 95, "by_their_mass_alone": 110, "by_their_bonds_alone": 66, "in_the_pure_crystal": 30}, "12 THz": {"by_the_defects": 84, "by_their_mass_alone": 63, "by_their_bonds_alone": 57, "in_the_pure_crystal": 100}}}, "lowest_resonance": {"frequency_THz": 5.6}, "the_guest's_neighbours": [{"to": "3 Si", "distance_Å": 2.19, "stretching_constant_eV_per_Å2": 15.6}, {"to": "1 Si", "distance_Å": 2.2, "stretching_constant_eV_per_Å2": 14.6}], "C's_neighbours_in_the_pure_crystal": [{"to": "3 Si", "distance_Å": 1.88, "stretching_constant_eV_per_Å2": 10.3}, {"to": "1 Si", "distance_Å": 1.89, "stretching_constant_eV_per_Å2": 9.6}], "principal_stiffnesses_against_moving_that_atom_alone_eV_per_Å2": {"As": [26.6, 27.1, 27.1], "C in the pure crystal": [25.0, 25.5, 25.5]}}, "HSE06": {"mean_conductivity_at_300_K_without_free_carriers_W_per_m_K": {"pure": 454, "1e17 per cm³": 451, "1e18 per cm³": 430, "1e19 per cm³": 339, "1e20 per cm³": 182, "1e21 per cm³": 65.0}, "defects_per_cm3_that_lower_it_by": {"a tenth": 2.3e+18, "half": 5.2e+19}, "with_1e20_defects_per_cm3": {"fall_at_300_K_percent": 60, "added_thermal_resistivity_at_300_K_m_K_per_kW": 3.3, "conductivity_at_300_K_with_part_of_the_scattering_W_per_m_K": {"the change of mass alone": 196, "the change of the bonds alone": 332}, "other_conductivities_W_per_m_K": {"across c, at 300 K": {"pure": 482, "with_defects": 186}, "along c, at 300 K": {"pure": 396, "with_defects": 174}, "at 200 K": {"pure": 973, "with_defects": 291}, "at 400 K": {"pure": 287, "with_defects": 136}, "at 600 K": {"pure": 165, "with_defects": 93.7}, "with boundaries that limit free paths to 20 nm, at 300 K": {"pure": 33.0, "with_defects": 25.3}, "with boundaries that limit free paths to 100 nm, at 300 K": {"pure": 98.2, "with_defects": 53.4}, "with boundaries that limit free paths to 1000 nm, at 300 K": {"pure": 251, "with_defects": 92.2}}, "below_which_half_of_the_heat_is_carried_by_relaxation_times_at_300_K": {"frequency_THz": {"pure": 5.1}, "free_path_nm": {"pure": 820}}, "mean_scattering_rates_of_phonons_at_300_K_per_ns": {"2 THz": {"by_the_defects": 0.51, "by_their_mass_alone": 0.41, "by_their_bonds_alone": 0.046, "in_the_pure_crystal": 1.8}, "3 THz": {"by_the_defects": 3.8, "by_their_mass_alone": 2.6, "by_their_bonds_alone": 0.25, "in_the_pure_crystal": 6.0}, "4 THz": {"by_the_defects": 26, "by_their_mass_alone": 12, "by_their_bonds_alone": 0.86, "in_the_pure_crystal": 5.9}, "6 THz": {"by_the_defects": 300, "by_their_mass_alone": 200, "by_their_bonds_alone": 6.5, "in_the_pure_crystal": 20}, "8 THz": {"by_the_defects": 96, "by_their_mass_alone": 110, "by_their_bonds_alone": 80, "in_the_pure_crystal": 30}, "12 THz": {"by_the_defects": 86, "by_their_mass_alone": 62, "by_their_bonds_alone": 59, "in_the_pure_crystal": 91}}}, "lowest_resonance": {"frequency_THz": 5.5}, "the_guest's_neighbours": [{"to": "3 Si", "distance_Å": 2.17, "stretching_constant_eV_per_Å2": 16.8}, {"to": "1 Si", "distance_Å": 2.2, "stretching_constant_eV_per_Å2": 15.3}], "C's_neighbours_in_the_pure_crystal": [{"to": "3 Si", "distance_Å": 1.88, "stretching_constant_eV_per_Å2": 10.8}, {"to": "1 Si", "distance_Å": 1.89, "stretching_constant_eV_per_Å2": 10.1}], "principal_stiffnesses_against_moving_that_atom_alone_eV_per_Å2": {"As": [27.0, 27.3, 27.3], "C in the pure crystal": [25.8, 26.3, 26.3]}}, "PBEsol": {"mean_conductivity_at_300_K_without_free_carriers_W_per_m_K": {"pure": 415, "1e17 per cm³": 412, "1e18 per cm³": 390, "1e19 per cm³": 305, "1e20 per cm³": 166, "1e21 per cm³": 60.0}, "defects_per_cm3_that_lower_it_by": {"a tenth": 1.9e+18, "half": 5.1e+19}, "with_1e20_defects_per_cm3": {"fall_at_300_K_percent": 60, "added_thermal_resistivity_at_300_K_m_K_per_kW": 3.6, "conductivity_at_300_K_with_part_of_the_scattering_W_per_m_K": {"the change of mass alone": 180, "the change of the bonds alone": 303}, "other_conductivities_W_per_m_K": {"across c, at 300 K": {"pure": 440, "with_defects": 169}, "along c, at 300 K": {"pure": 363, "with_defects": 158}, "at 200 K": {"pure": 888, "with_defects": 265}, "at 400 K": {"pure": 262, "with_defects": 123}, "at 600 K": {"pure": 151, "with_defects": 84.9}, "with boundaries that limit free paths to 20 nm, at 300 K": {"pure": 31.6, "with_defects": 24.3}, "with boundaries that limit free paths to 100 nm, at 300 K": {"pure": 92.0, "with_defects": 50.8}, "with boundaries that limit free paths to 1000 nm, at 300 K": {"pure": 230, "with_defects": 86.5}}, "below_which_half_of_the_heat_is_carried_by_relaxation_times_at_300_K": {"frequency_THz": {"pure": 4.9}, "free_path_nm": {"pure": 850}}, "mean_scattering_rates_of_phonons_at_300_K_per_ns": {"2 THz": {"by_the_defects": 0.62, "by_their_mass_alone": 0.48, "by_their_bonds_alone": 0.057, "in_the_pure_crystal": 2.2}, "3 THz": {"by_the_defects": 5.0, "by_their_mass_alone": 3.2, "by_their_bonds_alone": 0.31, "in_the_pure_crystal": 6.0}, "4 THz": {"by_the_defects": 44, "by_their_mass_alone": 16, "by_their_bonds_alone": 1.1, "in_the_pure_crystal": 5.8}, "6 THz": {"by_the_defects": 170, "by_their_mass_alone": 240, "by_their_bonds_alone": 9.8, "in_the_pure_crystal": 23}, "8 THz": {"by_the_defects": 95, "by_their_mass_alone": 87, "by_their_bonds_alone": 110, "in_the_pure_crystal": 35}, "12 THz": {"by_the_defects": 84, "by_their_mass_alone": 67, "by_their_bonds_alone": 52, "in_the_pure_crystal": 100}}}, "lowest_resonance": {"frequency_THz": 5.1}, "the_guest's_neighbours": [{"to": "3 Si", "distance_Å": 2.19, "stretching_constant_eV_per_Å2": 15.7}, {"to": "1 Si", "distance_Å": 2.21, "stretching_constant_eV_per_Å2": 14.3}], "C's_neighbours_in_the_pure_crystal": [{"to": "3 Si", "distance_Å": 1.88, "stretching_constant_eV_per_Å2": 10.4}, {"to": "1 Si", "distance_Å": 1.9, "stretching_constant_eV_per_Å2": 9.7}], "principal_stiffnesses_against_moving_that_atom_alone_eV_per_Å2": {"As": [24.6, 25.1, 25.1], "C in the pure crystal": [23.9, 24.5, 24.5]}}}, "agreement": "At 300 K, 1e20 of these defects per cm³ lower the mean conductivity by 58% in r²SCAN, 60% in HSE06 and 60% in PBEsol. So the methods agree closely on the added resistivity, whose largest value is 1.10 times the smallest. Beside that of the C that it replaces, the guest's mean stiffness is 6% higher in r²SCAN, 4% higher in HSE06 and 3% higher in PBEsol. In every method the change of mass alone scatters more than that of the bonds. The lowest resonance is at 5.6 THz in r²SCAN, 5.5 THz in HSE06 and 5.1 THz in PBEsol.", "structure": {"host": {"cell_in_Å": {"r²SCAN": {"a": 3.076, "c": 10.071}, "HSE06": {"a": 3.069, "c": 10.048}, "PBEsol": {"a": 3.079, "c": 10.08}}, "sites_in_r²SCAN": [["Si", "2a", 0.0, 0.0, 0.0], ["Si", "2b", 0.3333, 0.6667, 0.25], ["C", "2a", 0.0, 0.0, 0.1874], ["C", "2b", 0.3333, 0.6667, 0.4381]], "starting_structure": "a calculated one from the Alexandria database"}, "the_guest's_place_in_r²SCAN_as_fractions_of_the_cell": [0.333, 0.667, 0.437], "nearby_atoms_in_r²SCAN_in_Å_from_the_guest_with_x_along_a_and_y_in_the_plane_of_a_and_b": [["As", 0.0, 0.0, 0.0], ["Si", 0.0, -2.06, 0.74], ["Si", -1.78, 1.03, 0.74], ["Si", 1.78, 1.03, 0.74], ["Si", 0.0, 0.0, -2.2], ["C", 1.57, -2.71, 0.0], ["C", -3.13, 0.01, 0.01], ["C", -1.56, -2.72, 0.01], ["C", -1.57, 2.71, 0.0], ["C", 3.14, 0.01, 0.01], ["C", 1.57, 2.71, 0.01], ["C", 0.0, -1.81, 2.58], ["C", -1.57, 0.91, 2.58], ["C", 1.57, 0.91, 2.58], ["C", 0.0, -1.81, -2.59], ["C", -1.57, 0.91, -2.59], ["C", 1.57, 0.91, -2.59]]}, "notes": {"on all the methods": ["These values are for this defect alone, spread at random, with no clusters or precipitates. The higher concentrations may be far more than the crystal can dissolve.", "A charged defect comes with free carriers or with other defects that balance its charge, and their own scattering is left out, as is any heat that carriers conduct. For a shallow dopant, the free carriers can scatter more than the dopant does.", "The charge's pull on the ions is included only within the supercell. In 16 tests in r²SCAN, carrying it on to 11 Å by Coulomb's law typically raised the added resistivity by about 10% (from −4 to +21%), so it's probably a little low here, unless other charges screen that pull. The rates at the lowest frequencies typically rose by half, and at most nearly threefold, while some others fell. In 56 more tests it moved the lowest resonance by over 10% in about a tenth, and at most by a factor of two.", "Spin–orbit coupling is left out.", "In r²SCAN, the added resistivity at 1e20 per cm³ changes by 3.1% without the finest mesh of wavevectors, by relaxation times, and by 0.74% if the second neighbours' own force constants come from the strain alone.", "The pure crystal's own force constants and scattering rates were calculated once beforehand, in 392 core-hours, which the runs below leave out.", "VASP prints its BRMIX warning once in a charged cell's first, rough run, since that starts from neutral atoms' density. That one is harmless."]}, "run_times": ["r²SCAN relaxation in VASP, 2 runs (72 to 256 atoms): 260 to 1,114 s each on 32 vCPUs (AMD EPYC).", "r²SCAN relaxation in VASP (72 atoms): 87 s on 16 vCPUs (AMD EPYC).", "r²SCAN force constants in VASP (72 atoms): 956 s on 16 vCPUs (AMD EPYC).", "the change in the force constants, and the supercell's stability, 4 runs: 1 to 2 s each on 4 vCPUs (AMD EPYC).", "r²SCAN force constants in VASP, 3 runs (256 atoms): 1,885 to 2,294 s each on 32 vCPUs (AMD EPYC).", "the T-matrix, and the Boltzmann equation in phono3py, 3 runs: 231 to 258 s each on 16 vCPUs (Intel Xeon).", "the scattering's phase shifts, for any resonances, 3 runs: 65 to 99 s each on 16 vCPUs (AMD EPYC).", "HSE06 relaxation in VASP (72 atoms): 229 s on 16 vCPUs (AMD EPYC).", "HSE06 force constants in VASP (72 atoms): 1,159 s on 16 vCPUs (Intel Xeon).", "PBEsol relaxation in VASP (72 atoms): 76 s on 16 vCPUs (AMD EPYC).", "PBEsol force constants in VASP (72 atoms): 254 s on 16 vCPUs (AMD EPYC)."]}